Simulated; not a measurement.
{"formula": "Zn2Ni9O13", "space_group": "C2/m", "property": "plasma frequency and Fermi velocity", "method": {"name": "r²SCAN+U (U = 2.4 eV on Ni)", "program": "The DFT code and BoltzTraP2 26.3.1", "known_error": "In our tests on 28 metals, its plasma frequencies missed the measured ones by 13% in the median and were mostly too high, most of all in the magnets Fe and FeSn, at 1.7 and 2.6 times the measured."}, "notes": ["BoltzTraP2 interpolated the bands from 764 irreducible k-points. The sums over the Fermi surface are at 300 K, without spin–orbit coupling. The plasma frequency is Drude's, unscreened. All electrons are taken to have one mean free path λ, which isn't calculated. Correlations that make electrons heavier are left out.", "These figures depend on the U, and this method can leave a real Mott insulator metallic.", "These are the figures of the magnetic order that is given, and can change much with that order.", "The remaining notes are on the crystal's structure and ground state.", "r²SCAN+U can choose the wrong magnetic order, or give one to a crystal that really has none."], "caution": "Some of these results are doubtful; see the notes after them.", "structure": {"cell": {"a": 9.662, "b": 2.872, "c": 16.217, "beta": 98.6}, "sites": [["Zn", "4i", 0.2821, 0, 0.2683], ["Ni", "2a", 0, 0, 0], ["Ni", "4i", 0.1472, 0, 0.5401], ["Ni", "4i", 0.2519, 0, 0.9181], ["Ni", "4i", 0.4382, 0, 0.6251], ["Ni", "4i", 0.4965, 0, 0.8352], ["O", "2d", 0, 0.5, 0.5], ["O", "4i", 0.0879, 0, 0.6442], ["O", "4i", 0.1085, 0, 0.107], ["O", "4i", 0.1299, 0, 0.8086], ["O", "4i", 0.2063, 0, 0.4322], ["O", "4i", 0.3633, 0, 0.7304], ["O", "4i", 0.3758, 0, 0.0376]], "relaxed_in": "r²SCAN+U (U = 2.4 eV on Ni)", "starting_structure": "a calculated one from the Materials Project"}, "values": {"plasma_frequency_eV": 1.22, "rms_fermi_velocity_1e5_m_per_s": 1.8, "resistivity_times_mean_free_path_1e-16_ohm_m2": 67.5, "lowest_plasma_frequency_eV": 0.12, "highest_plasma_frequency_eV": 1.97, "resistivity_times_mean_free_path_along_best_axis_1e-16_ohm_m2": 27.9, "resistivity_times_mean_free_path_along_worst_axis_1e-16_ohm_m2": null, "spin_polarisation_of_current_percent": 50}, "ground_state": {"method": "r²SCAN+U", "program": "dft", "energy_above_hull_meV_per_atom": 91, "magnetic_order": "ferrimagnetic", "kind_of_order_is_decided_in_this_method": false}, "notes_on_the_results": {"notes": ["The plasma frequency is 1.97 eV along b, 0.77 along a and 0.12 normal to the ab plane, with a root mean square of 1.22.", "The resistivity times λ is 27.9 × 10⁻¹⁶ Ω m² along b, 122 along a and 2700 normal to the ab plane, with a harmonic mean of 67.5. A product of over 999 isn't given as a value, since it is only rough, and the k-mesh's noise can make it far too low.", "The mean plasma frequency is 1.05 eV for the majority spin and 0.61 eV for the minority spin, which add in squares. In these sums the two spins have 0.13 and 0.03 states per eV and atom, with root-mean-square velocities of 1.75 and 1.99 × 10⁵ m/s. With one relaxation time, the current's spin polarisation is 50%, in favour of the majority spin.", "A plasma frequency under 0.2 eV may be mostly the k-mesh's noise.", "The remaining notes are on the crystal's structure and ground state.", "The magnetic order is undecided, since the runs disagree on how the lowest states rank.", "In its magnetic order, a distortion shifts atoms by up to 0.01 Å, which is averaged out in the structure that is given.", "The crystal comes out as a metal with its U, which suits insulators: a U favours moments, and an order of charges or orbitals that would open a gap can be missed."]}, "run_times": {"this_property": ["r²SCAN+U single point with band energies, 7 runs (24 atoms, 600 k-points, spin-polarised): from 3.0 min (bands at 104 k-points) to 4.2 min (bands at 320 k-points) on 16 vCPUs (AMD EPYC), summing to 25 min.", "BoltzTraP2, band interpolation and Boltzmann transport, 3 runs (24 atoms, 13 bands): from 6 s (270 irreducible k-points) to 7 s (764 irreducible k-points) on 4 vCPUs (AMD EPYC), summing to 20 s.", "Together these used 6.8 vCPU-hours."]}}